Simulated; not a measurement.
{"formula": "SrSnO3", "space_group": "Pnma", "property": "point defect", "of": {"defect": "Sr on Sn's site"}, "method": {"name": "HSE06 supercell at one k-point, with the atoms held where r²SCAN left them after a search in PBEsol, and corrected for its size", "program": "VASP 6.6.1, with our DFT code for the band gap and the permittivities, and pydefect 0.10.1 for the correction", "known_error": "This sort of defect wasn't checked systematically, but donors' levels deeper than 0.1 eV were 0.3 eV from measured ones on average, and anion vacancies' 0.5 eV; it binds localised holes less deeply than our study in r²SCAN, by up to 2 eV in the widest gaps."}, "notes": ["Charges from +4 to −2 were calculated, in a supercell of 80 atoms whose images lie 11.4 Å apart. There, at one mean-value k-point, away from Γ, VASP relaxed 26 defect structures with PBEsol, and then, with r²SCAN, the best at each charge that the defect held. A relaxation stops, often at its first step in the second functional, once it is predicted to gain under 4 meV more in the first or 8 meV in the second, and that gain is counted. One that runs out of steps may have up to 50 meV left. The size correction (after Kumagai and Oba) uses a static permittivity of 14.5 to 17.0 by axis.", "VASP then ran HSE06 on four of the defect's structures and on the perfect cell, with the atoms held. Those are the states that were stable in r²SCAN or might become so, and the hybrid hasn't tested any other charge. The valence-band top is the perfect cell's highest level, moved by r²SCAN's step from its k-point to the true top, and the gap of 3.5 eV is HSE06's by our DFT code. These values leave out spin–orbit coupling, which hardly changes the ground state's gap.", "This Sr has no valence electron left to give once the defect's charge is −2, so at 0 the further holes are on the host's atoms, some of which may have formed a new bond. Only the nearest neighbours are listed, so longer bonds may be left out.", "The remaining notes are on the crystal's structure and ground state.", "The gap in r²SCAN is typically 20 to 30% too narrow, by our tests."], "caution": "Some of these results are doubtful; see the notes after them.", "values": {"host_band_gap_eV": 3.53, "stable_charges": [0, -1, -2], "further_charges_may_be_stable": true, "transition_levels": [{"charges": "0/-1", "above_valence_band_eV": 0.71, "below_conduction_band_eV": 2.82}, {"charges": "-1/-2", "above_valence_band_eV": 1.14, "below_conduction_band_eV": 2.4}]}, "structure": {"cell": {"a": 5.73, "b": 8.087, "c": 5.721}, "sites": [["Sr", "4c", 0.0268, 0.25, 0.4944], ["Sn", "4a", 0, 0, 0], ["O", "4c", 0.4865, 0.25, 0.5673], ["O", "8d", 0.2178, 0.5354, 0.7174]], "relaxed_in": "r²SCAN", "starting_structure": "a measured one from the Crystallography Open Database"}, "ground_state": {"method": "r²SCAN", "program": "our DFT code", "energy_above_hull_meV_per_atom": 0, "magnetic_order": "none"}, "notes_on_the_results": {"notes": ["As the Fermi level rises through the gap, the defect's charge goes from 0 to −1, then −2. (0/−1) lies 0.71 eV above the valence-band top and 2.82 eV below the conduction-band bottom. (−1/−2) lies 1.14 eV above the valence-band top and 2.40 eV below the conduction-band bottom. No positive state was found to be stable in the gap.", "Counting from the valence-band top, the study from r²SCAN's energies, in the same gap, has (0/−1) unsettled at 0.17 eV; (−1/−2) at 1.55 eV. That study's energy at a charge of −1 isn't plain r²SCAN's, whose self-interaction tends to spread a carrier. The trapped hole's energy is taken from its orbital, as calculated in the same structure without that carrier.", "At a charge of −2, it has 6 O at 2.30 Å, where Sn had 6 O at 2.06 Å. At a charge of −1, with one unpaired electron and 88% of the atoms' spin on two O, it has 6 O at 2.28 to 2.36 Å, where Sn had 6 O at 2.06 Å. At a charge of 0, it has 6 O at 2.21 to 2.35 Å, where Sn had 6 O at 2.06 Å, and one O atom has moved 1.4 Å off its site.", "At a charge of 0, HSE06 leaves a force of 0.9 eV/Å, net of any in the perfect cell, on an atom, so that state might gain up to some tenths of an eV by relaxing. With self-interaction taken out, the study in r²SCAN traps a hole 1.55 eV from the valence-band top, at a charge of −1. Methods can differ by half an eV or more on such a carrier, even on one structure.", "At a charge of +1, r²SCAN's own state would be stable. It is left out, since this method can't put a further hole's energy on the same footing as the trapped first one's, so the defect may well turn positive.", "HSE06 often makes so wide a gap too narrow, by a few tenths of an eV or, in the widest, by over 2 eV, so levels may lie further from one edge or both than is given, and one just inside the true gap may be missed."]}, "run_times": {"this_property": ["Our DFT code, r²SCAN single point (20 atoms, 36 k-points): 25 s on 4 vCPUs (Intel Xeon Platinum 8259CL).", "Our DFT code, HSE06 single point (20 atoms, 32 k-points): 49 s on 16 vCPUs (AMD EPYC).", "Our DFT code, r²SCAN single point with band energies (20 atoms, 64 k-points, bands at 4 k-points): 11 s on 16 vCPUs (AMD EPYC).", "Our DFT code, r²SCAN DFPT Γ-point phonons, permittivity and Born charges with their ground state (20 atoms, 72 k-points, further k-points of its own for the field's response): 73 s on 16 vCPUs (Intel Xeon).", "pydefect, finite-size charge corrections, 33 runs: 2 to 7 s each on 4 vCPUs, summing to 82 s.", "Its runs, timed or not, include those on the perfect crystal, and the semilocal search for the defect's structures."]}}